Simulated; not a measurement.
{"formula": "NiGa", "space_group": "Pm-3m", "property": "surface energy and work function", "of": {"face": "(1 1 0)", "termination": "NiGa, with NiGa at 2.04 Å beneath it as cut"}, "method": {"name": "r²SCAN on a slab", "program": "dft", "known_error": "In our r²SCAN tests, work functions were 0.2 eV too low on average and up to 0.7 (37 faces of 16 crystals), and five elements' mean surface energies within 21% of measurement; compounds' are untested."}, "notes": ["The slab has no spin, so any moment that Ni would take up at the face is left out.", "The surface stress is rough: in our test on one face of a metal, it went from 0.8 to 1.9 N/m with the mesh and the thickness.", "The cut breaks 34.2 Ni–Ga (2.49 Å), 17.1 Ga–Ga (2.88 Å) and 17.1 Ni–Ni (2.88 Å) bonds per nm², for the two new faces together.", "The slab is bare and stoichiometric. A learned potential (PET-OMat) chose its cut and starting positions, from which r²SCAN relaxed it. A reconstruction may have been missed, and no other thickness was tried.", "The remaining notes are on the crystal's structure and ground state.", "A real form can lie above another if it is made at high pressure or temperature. DFT can also misrank two forms, as r²SCAN puts rutile above anatase, and hcp Co above bcc."], "values": {"surface_energy_J_per_m2": 1.22, "work_function_eV": 4.83, "tensile_surface_stress_averaged_over_directions_N_per_m": 4.2, "outer_atoms_move_out_from_slab_middle_A": {"Ga": 0.14, "Ni": -0.1}}, "structure": {"cell": {"a": 2.878}, "sites": [["Ni", "1a", 0, 0, 0], ["Ga", "1b", 0.5, 0.5, 0.5]], "relaxed_in": "r²SCAN", "starting_structure": "a measured one from the Crystallography Open Database", "slab": {"atoms": 16, "thickness_A": 16.3, "surface_cell": {"a": 2.88, "b": 4.07, "gamma": 90.0}}}, "ground_state": {"method": "r²SCAN", "program": "dft", "energy_above_hull_meV_per_atom": 41, "magnetic_order": "none"}, "notes_on_the_results": {"notes": ["The remaining notes are on the crystal's structure and ground state.", "The crystal lies 41 meV per atom above another structure of this formula, one built by analogy with a form of NiIn, in space group P6/mmm."]}, "run_times": {"this_property": ["The learned potential PET-OMat, first guess at the structure, which DFT may not use (2 atoms): 10 s on 4 vCPUs (AMD EPYC).", "The learned potential PET-OMat, screening and relaxations of candidate slabs, 3 runs (at most 112 atoms): from 25 s (1 face) to 57 s (7 faces) on 16 vCPUs, summing to 1.8 min.", "r²SCAN relaxation in a fixed cell (16 atoms, 117 k-points, cell with vacuum, 5 steps): 25 s on 4 vCPUs (AMD EPYC 9R45).", "r²SCAN relaxation in a fixed cell, 5 runs (cell with vacuum): from 16 s (20 atoms, 81 k-points, 4 steps) to 94 s (36 atoms, 54 k-points, 6 steps) on 16 vCPUs (AMD EPYC), summing to 3.3 min.", "r²SCAN single point, 6 runs: from 15 s (4 atoms, 4,508 k-points) to 2.2 min (16 atoms, 266 k-points, cell with vacuum) on 4 vCPUs, summing to 4.3 min.", "r²SCAN single point, 5 runs (cell with vacuum): from 16 s (20 atoms, 196 k-points) to 99 s (36 atoms, 112 k-points) on 16 vCPUs (AMD EPYC), summing to 4.1 min.", "Together these used 2.8 vCPU-hours.", "These runs were for 6 cuts of its faces together."]}}